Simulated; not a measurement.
{"formula": "ZrP2O7", "space_group": "Pnnm", "property": "point defect", "of": {"defect": "S on O's site", "site": ["O", "8h", 0.198, 0.933, 0.2691]}, "method": {"name": "r²SCAN supercell at one k-point, searched from several starting structures in PBEsol, corrected for its size, and set against HSE06's band edges", "program": "VASP 6.6.1, with our DFT code for the band edges and the permittivity, and pydefect 0.10.1 for the correction"}, "notes": ["The remaining notes are on the crystal's structure and ground state.", "A real form can lie above another if it is made at high pressure or temperature. DFT can also misrank two forms, as r²SCAN puts rutile above anatase, and hcp Co above bcc.", "The gap in r²SCAN is typically 20 to 30% too narrow, by our tests."], "caution": "Some of these results are doubtful; see the notes after them.", "values": {"host_band_gap_eV": 6.07, "stable_charges": [2, 1, 0], "further_charges_may_be_stable": true, "transition_levels": [{"charges": "+2/+1", "above_valence_band_eV": 0.54, "below_conduction_band_eV": 5.53}, {"charges": "+1/0", "above_valence_band_eV": 1.48, "below_conduction_band_eV": 4.59}], "formation_energy_with_fermi_level_at_valence_band_top_eV": {"+2": -1.78, "+1": -1.25, "0": 0.23}, "formation_energy_with_fermi_level_in_mid_gap_eV": 0.23, "growth_for_these_energies": {"favours_the_defect": "most", "chemical_potentials_from_elements_at_0_K_eV": {"S": 0.0, "O": -2.99}, "in_equilibrium_with": ["solid ZrP₂S₇ from the Materials Project"]}, "unpaired_electrons": {"+2": 0, "+1": 1, "0": 0}, "capture_of_a_carrier": {"charge_before": 1, "captures": "electron", "zero_phonon_line_eV": 4.59, "relaxation_energy_eV": 1.14, "mean_phonon_energy_meV": 79, "huang_rhys_factor": 14.4, "classical_barrier_to_nonradiative_capture_eV": 2.62, "emission_peak_if_radiative_eV": 3.45, "emission_width_at_300_K_eV": 0.74}}, "structure": {"cell": {"a": 6.797, "b": 8.482, "c": 5.442}, "sites": [["Zr", "2a", 0, 0, 0], ["P", "4g", 0.1889, 0.3932, 0], ["O", "2c", 0, 0.5, 0], ["O", "4g", 0.1189, 0.2242, 0], ["O", "8h", 0.198, 0.933, 0.2691]], "relaxed_in": "r²SCAN", "starting_structure": "a measured one from the Crystallography Open Database"}, "ground_state": {"method": "r²SCAN", "program": "our DFT code", "energy_above_hull_meV_per_atom": 19, "magnetic_order": "none"}, "notes_on_the_results": {"notes": ["The perfect crystal gains by a distortion that a defect or a carrier set off in another calculation, so it is probably unstable at 0 K, and these numbers are for the undistorted form.", "Charges from +2 to −2 were calculated, in a supercell of 80 atoms whose images lie 10.9 Å apart. There, at one mean-value k-point, away from Γ, VASP relaxed 20 defect structures with PBEsol, and then, with r²SCAN, the best at each charge that the defect held. A relaxation stops, often at its first step in the second functional, once it is predicted to gain under 4 meV more in the first or 8 meV in the second, and that gain is counted. One that runs out of steps may have up to 50 meV left. The size correction (after Kumagai and Oba) uses a static permittivity of 7.8 to 8.3 by axis. Of three sites it is on the one that is lowest at a charge of 0, by 0.19 and 0.40 eV in PBEsol. Its other charges were started only there, and on another site its levels may differ.", "Aligned by the mean electrostatic potential, HSE06's valence-band top lies 0.82 eV below r²SCAN's, and its conduction-band bottom 0.35 eV above r²SCAN's, whose gap is 4.90 eV with the supercell's settings. Unless it is said below, a deep level stays put while those edges move, so its depth changes by that edge's shift.", "At a charge of 0, it has 1 P at 2.00 Å and 1 Zr at 2.63 Å, where O had 1 P at 1.51 Å and 1 Zr at 2.07 Å, and lies 1.0 Å off the site. At a charge of +1, with one unpaired electron and 77% of the atoms' spin on one S, it has 1 P at 2.08 Å and 1 Zr at 2.78 Å, where O had 1 P at 1.51 Å and 1 Zr at 2.07 Å, and lies 1.1 Å off the site. At a charge of +2, it has 1 O at 1.73 Å, where O had 1 P at 1.51 Å and 1 Zr at 2.07 Å (of which 1 Zr is now 2.70 Å away and 1 P is now 2.25 Å away), and lies 1.4 Å off the site. At a charge of −2, it has 1 Zr at 2.23 Å, where O had 1 P at 1.51 Å and 1 Zr at 2.07 Å (of which 1 P is now 3.44 Å away), and lies 1.0 Å off the site, and one P atom has moved 1.8 Å away from the defect's site.", "At a charge of +1 the defect can capture an electron from the conduction-band bottom, which frees 4.59 eV. The atoms then move, by 2.4 amu^½ Å in mass-weighted distance, and give 1.14 eV to phonons, so the emission peaks at 3.45 eV. Of that relaxation, 0.46 eV is the correction for the cell's size, mostly for the ions' polarisation beyond it. The motion and its forces are only those within the cell. By the forces that set off that motion, the phonons' mean energy is 79 meV, and so the Huang–Rhys factor is 14. That makes the band 0.71 eV wide at half its height in the cold, and 0.74 eV at 300 K. The two states' parabolas cross 2.6 eV up, which is the classical barrier to capture without light. Any error in HSE06's gap passes into these energies. Stiff modes rule the phonons' mean energy, so the Huang–Rhys factor is a lower bound. The electron is taken from its band's edge, though by this method it first traps itself in this crystal, by 0.84 eV, which would lower the zero-phonon line by as much. In our tests in GaN, this method's emission peaks were 0.15 to 0.9 eV too low.", "At a charge of −2, but for the move of the conduction-band bottom to HSE06's, electrons are bound hardly more deeply than in the perfect crystal, if at all, and may lie on the host. So that charge isn't counted. Whether a charge more negative than 0 is stable isn't known, since that turns on an energy that this method can't give.", "These numbers aren't settled, and are only for information. With the Fermi level at the valence-band top, the formation energy came out at 6.11 eV at a charge of −1 and 11.97 eV at −2. Counted from the valence-band top, the runs put the level (0/−2) at 5.87 eV.", "O₂ is taken as no richer than at 1000 K and 1 bar, and all else is at 0 K. With the Fermi level less than 1.25 eV above the valence-band top its energy is below zero, so it would form until it had pushed the Fermi level back. The supercell's shape and volume were held, and the strain around this S reaches its images, so the formation energies may be too high or too low.", "The level (+2/+1) lies inside r²SCAN's own valence band, and would leave the gap if it moved with that edge to HSE06's. By this method, the last hole at a charge of +2 is bound hardly more deeply, if at all, than one that traps itself in the perfect crystal, which gains 0.89 eV with its self-interaction avoided. So it may belong or pass to the host, and that charge may not be stable. An electron that might trap itself beside it wasn't sought. Only the nearest neighbours are listed, so longer bonds may be left out. HSE06 often makes so wide a gap too narrow, by a few tenths of an eV or, in the widest, by over 2 eV, so levels may lie further from one edge or both than is given, and one just inside the true gap may be missed. The edges' error also passes into the formation energies of charged states, and of those with a shallow or localised carrier.", "The remaining notes are on the crystal's structure and ground state.", "Its volume ends 6% larger than in the measured structure from which it began, which is beyond the usual error.", "The crystal lies 19 meV per atom above another structure of this formula, one built by analogy with a form of HfP₂O₇, in space group P2_1/c."], "on_the_method": {"known_error": "This sort of defect wasn't checked systematically, but donors' levels deeper than 0.1 eV were 0.4 eV from measured ones on average, and anion vacancies' 0.6 eV; formation energies were 0.5 eV off for Schottky and Frenkel pairs, nearly all in halides, and a like calculation of neutral oxygen vacancies was 0.8 eV off."}}, "run_times": {"this_property": ["Our DFT code, r²SCAN single point (20 atoms, 36 k-points): 9 s on 4 vCPUs (Intel Xeon).", "Our DFT code, HSE06 single point with band energies (20 atoms, 24 k-points, bands at 3 k-points): 65 s on 16 vCPUs (Intel Xeon).", "Our DFT code, r²SCAN single point with band energies (20 atoms, 90 k-points, bands at 4 k-points): 20 s on 4 vCPUs (Intel Xeon).", "Our DFT code, r²SCAN DFPT Γ-point phonons, permittivity and Born charges with their ground state (20 atoms, 36 k-points, further k-points of its own for the field's response): 35 s on 16 vCPUs (AMD EPYC).", "pydefect, finite-size charge corrections, 19 runs: 1 to 3 s each on 4 vCPUs (AMD EPYC), summing to 45 s.", "Its runs, timed or not, include those on the perfect crystal, and any on an element, but not those behind its hull of competing phases."]}}